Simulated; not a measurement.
{"formula": "HfMn2Al10", "space_group": "Cmcm", "property": "relaxed structure and formation energy", "method": {"name": "r²SCAN", "program": "dft", "known_error": "On magnetic metals in our tests, it missed measured formation enthalpies by 0.08 eV per atom and volumes by 2% on average. Its competing phases and elements may have used any of our builds. Put on one zero, their energies agreed within 0.13 meV per atom in nine of ten, but about one magnetic run in fifty ended in another state."}, "notes": ["A learned potential took the relaxation's first steps, and DFT finished it. No distortion of lower symmetry was looked for, except any that an order of spins or orbitals brings, so the crystal may be unstable against one.", "The values with spin–orbit coupling rest on a further run, with no atom moved and the spins started along c. All the others leave it out.", "The hull is built from a list of measured and predicted phases of these elements, in the same method. Most of those were relaxed by a learned potential and then loosely by DFT, which in a few left the potential's cell as it was.", "In our tests the cohesive energies of 22 transition metals missed by 0.4 eV per atom on average, and a compound carries its elements' errors in proportion.", "The states at the Fermi level are averaged over about 0.1 eV.", "A label such as Al1 counts that element's sites, in the structure's order.", "The formation energy is relative to hcp Hf, antiferromagnetic δ-Mn (lower in r²SCAN than its usual form) and fcc Al.", "Our list of phases has no other structure of this formula, so none was compared.", "r²SCAN can give a metal moments that are too large, or that the real one lacks, and can choose the wrong order."], "structure": {"cell": {"a": 8.878, "b": 10.101, "c": 8.895}, "sites": [["Hf", "4c", 0, 0.1369, 0.25], ["Mn", "8d", 0.25, 0.25, 0], ["Al", "8e", 0.2288, 0, 0], ["Al", "8f", 0, 0.1444, 0.5952], ["Al", "8f", 0, 0.3718, 0.0405], ["Al", "8g", 0.1549, 0.6308, 0.25], ["Al", "8g", 0.2224, 0.3628, 0.25]], "relaxed_in": "r²SCAN", "before_relaxation": {"source": "a calculated one from the Alexandria database", "space_group": "Cmcm", "cell": {"a": 8.878, "b": 10.1, "c": 8.895}, "sites": [["Hf", "4c", 0, 0.1355, 0.25], ["Mn", "8d", 0.25, 0.25, 0], ["Al", "8e", 0.2287, 0, 0], ["Al", "8f", 0, 0.1453, 0.5939], ["Al", "8f", 0, 0.3705, 0.0397], ["Al", "8g", 0.1572, 0.6312, 0.25], ["Al", "8g", 0.2204, 0.3609, 0.25]]}}, "values": {"formation_energy_eV_per_atom": -0.218, "energy_above_hull_meV_per_atom": 60, "cohesive_energy_eV_per_atom": 3.97, "band_gap_eV": 0.0, "states_at_fermi_level_per_eV_per_atom": 0.48, "unenhanced_sommerfeld_coefficient_mJ_per_K2_per_mol_of_atoms": 1.12, "density_g_per_cm3": 4.65, "volume_Å3_per_atom": 15.34, "magnetic_order": "antiferromagnetic", "kind_of_order_is_decided_in_this_method": true, "net_moment_μB_per_formula_unit": 0.0, "formation_energy_with_spin_orbit_eV_per_atom": -0.217, "band_gap_with_spin_orbit_eV": 0.0, "states_at_fermi_level_with_spin_orbit_per_eV_per_atom": 0.48, "dimensions_of_bonding": 3, "is_polar": false, "nearest_neighbours_Å": {"Mn–Al": 2.51, "Al–Al": 2.58, "Hf–Al": 3.02}, "neighbours": {"Hf": "14 Al at 3.02 to 3.31 Å and 4 Mn at 3.34 Å", "Mn": "10 Al at 2.51 to 2.67 Å and 2 Hf at 3.34 Å [icosahedron]", "Al1": "2 Mn at 2.53 Å, 8 Al at 2.64 to 2.79 Å and 2 Hf at 3.31 Å [distorted icosahedron]", "Al2": "8 Al at 2.59 to 2.99 Å, 2 Mn at 2.60 Å and 2 Hf at 3.07 and 3.16 Å", "Al3 and Al5": "2 Mn at 2.51 to 2.56 Å, 8 Al at 2.58 to 2.93 Å and 1 Hf at 3.02 Å", "Al4": "9 Al at 2.58 to 2.99 Å, 2 Mn at 2.67 Å and 1 Hf at 3.06 Å"}, "lowest_mixture_of_other_formulas": [{"formula": "Mn3Al10", "space_group": "P6_3/mmc", "share_of_atoms": 0.667, "formation_energy_eV_per_atom": -0.214, "structure_is_from": "the Materials Project"}, {"formula": "HfAl3", "space_group": "I4/mmm", "share_of_atoms": 0.308, "formation_energy_eV_per_atom": -0.439, "structure_is_from": "the Materials Project"}, {"formula": "Al", "share_of_atoms": 0.026}], "energy_above_that_mixture_meV_per_atom": 60}, "run_times": {"relaxation_and_ground_state": ["The learned potential PET-OMat, first guess at the structure, which DFT may not use (26 atoms): 11 s on 4 vCPUs (AMD EPYC).", "r²SCAN single point, 2 runs (26 atoms, 32 k-points, spin-polarised): 26 to 30 s each on 4 vCPUs (AMD EPYC).", "r²SCAN single point, 25 runs: from 9 s (26 atoms, 128 k-points, light settings) to 1.8 min (52 atoms, 128 k-points, spin-polarised) on 16 vCPUs (AMD EPYC), summing to 14 min.", "r²SCAN relaxation, 5 runs (spin-polarised): from 28 s (26 atoms, 108 k-points, 5 steps) to 92 s (52 atoms, 72 k-points, 5 steps) on 16 vCPUs (AMD EPYC), summing to 4.6 min.", "r²SCAN single point with band energies (52 atoms, 128 k-points, bands at 63 k-points, spin-polarised): 2.0 min on 16 vCPUs (AMD EPYC).", "r²SCAN single point with density of states (52 atoms, 36 k-points, 288-point k-mesh for the density of states, spin-polarised): 81 s on 16 vCPUs (AMD EPYC).", "r²SCAN+SOC single point with density of states (52 atoms, 36 k-points, 288-point k-mesh for the density of states): 4.2 min on 16 vCPUs (AMD EPYC).", "Together these used 7.1 vCPU-hours."]}}